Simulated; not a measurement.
{"formula": "Sc6CoSn2", "space_group": "P-62m", "property": "Bader charges", "method": {"name": "r²SCAN, with Bader's analysis of the density", "program": "our DFT code", "known_error": "In our tests on over 100 crystals, our DFT code's and VASP's mean charges of an element differed by 0.01 e in the median, and by about 0.3 e at most, in perchlorates, where our DFT code's match a calculation with all the electrons."}, "notes": ["A Bader charge is not an oxidation state: in a salt it's usually smaller, and in an alloy it also counts how the atoms share the space.", "Our own script averages the atoms' charges, and gives any maximum of the density on a bond between two like atoms of a non-metal or metalloid to those atoms.", "Electrons between the atoms, as in an electride, count as an atom's unless the density has a maximum there.", "The values leave out spin–orbit coupling.", "The remaining notes are on the crystal's structure and ground state.", "r²SCAN puts the magnetic metals Cr, Fe and Co too low in energy beside many of their compounds, so one that has been made can seem unstable, most of all where that element is among its competing phases.", "r²SCAN can give a metal moments that are too large, or that the real one lacks, and can choose the wrong order."], "values": {"mean_charges_e": {"Sc": 1.29, "Co": -3.3, "Sn": -2.23}, "mean_basin_volumes_Å3": {"Sc": 14.0, "Co": 34.4, "Sn": 39.5}}, "structure": {"cell": {"a": 7.951, "c": 3.608}, "sites": [["Sc", "3f", 0.3901, 0, 0], ["Sc", "3g", 0.764, 0, 0.5], ["Co", "1a", 0, 0, 0], ["Sn", "2d", "1/3", "2/3", 0.5]], "relaxed_in": "r²SCAN", "starting_structure": "a calculated one from the Alexandria database"}, "ground_state": {"method": "r²SCAN", "program": "our DFT code", "energy_above_hull_meV_per_atom": 27, "magnetic_order": "ferromagnetic"}, "run_times": {"this_property": ["Our DFT code, r²SCAN single point with Bader charges (9 atoms, 672 k-points, spin-polarised): 47 s on 16 vCPUs (AMD EPYC)."]}}